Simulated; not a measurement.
{"material": "Ru₂B₃ on AlAs(001)", "family": "metallic compounds on III–V and II–VI semiconductors", "design": {"semiconductor": "AlAs", "face": "(001)", "contact": "Ru2B3"}, "name": "Ru₂B₃ on AlAs(001)", "semiconductor": "AlAs", "semiconductor_face": "(001)", "contact": "Ru2B3", "contact_structure": "relaxed from COD 1510952", "contact_space_group": "P6_3/mmc", "spin": "none, so any magnetic order is left out", "terminating_element": null, "segregated_element": null, "method": "Periodic cells of alternating semiconductor and contact, each with two interfaces and its own orientation of the contact, which takes the strain. The learned potential PET-MAD chose each cell's endings and arrangement. Our DFT code then relaxed all but the semiconductor's middle in r²SCAN (PAW, 480 eV). A barrier joins r²SCAN's Fermi level to the bulk's HSE06 band edges through the electrostatic potential in that middle, with spin–orbit coupling in the valence edge. It and the interface energy are means of the cell's two interfaces. The interface energy is against the bulk semiconductor and the strained contact, whose strain energy is the learned potential's, at the chemical potentials given, which are in the middle of any range that is left free, and against the pure element for any added atoms. That with no reservoir has each cell at the potentials that favour it least, of those that the two crystals allow. A relaxation has settled once its forces are under 0.12 eV/Å and the next step promises under 0.03 eV, or once they are under 0.35 eV/Å and two steps have gained under 0.03 eV.", "check_against_measurements": {"summary": "This method failed its comparison with measurements on such contacts. Against 47 published barriers of cleanly laid contacts on III–V crystals, nearly all pure metals and two on an antimony-covered face, it was 0.30 eV off (root mean square), and 0.19 eV too low on average. The difference between two contacts on one crystal was 0.22 eV off, which is worse than the 0.17 eV of predicting none, though the difference between two semiconductors under one metal did beat that. These compounds, the ordered alloys and interface energies are unchecked. So these values are this method's, and aren't known to be a real contact's.", "properties": {}}, "notes": ["arsenic's chemical potential is against its layers as r²SCAN relaxed them, which lie much further apart than in grey arsenic", "every interface is clean and at 0 K; the search lets the outer 3 to 4 Å of each crystal mix, which for a reactive metal can take up most or all of the contact, as that may be only 11 Å thick", "the search is short and can miss the lowest arrangement, and the barriers have no image lowering or band bending", "the k-mesh is shifted to leave out the zone's centre, so states at a band's very edge aren't sampled; a negative barrier means that the Fermi level lies in the band, and its size is rough", "VASP supplied the band edges' small steps from the k-mesh to the true extrema, and the spin–orbit shift"], "caution": "Some of these results are doubtful; see the notes after them.", "electron_barrier_eV": 0.82, "hole_barrier_eV": 1.17, "hse06_band_gap_eV": 1.99, "interface_energy_J_per_m2": 1.49, "interface_energy_with_no_reservoir_J_per_m2": 2.02, "values_are": "means over the cells", "cells_without_a_result": 0, "barrier_standard_error_eV": 0.1, "barrier_standard_error_is": "from the difference between a cell's two interfaces", "chemical_potentials_against_the_elements_eV": {"Al": -0.63, "As": -0.63, "Ru": -0.45, "B": -0.3}, "cells": [{"contact_face": "(0001)", "contact_strains_percent": [1.2, -6.9], "area_angstrom2": 96.7, "formula": "Al50As54B154Ru112", "electron_barrier_eV": 0.8, "hole_barrier_eV": 1.2, "interface_energy_J_per_m2": 1.48, "rough_electron_barriers_at_the_semiconductors_upper_and_lower_faces_from_the_field_in_its_middle_eV": [0.74, 0.85], "k_mesh": [6, 2, 1], "largest_force_eV_per_angstrom": 0.078, "relaxation_settled": true, "thickest_mixed_layer_angstrom": 0.0, "contact_atoms": 266, "contact_atoms_over_3.6_angstrom_from_the_semiconductors": 230, "structure_from_the_learned_potential": {"lattice_angstrom": [[4.014, 4.014, 0.0], [-12.041, 12.041, 0.0], [-4.347, 4.322, 49.997]], "species": ["B", "B", "B", "B", "B", "B", "B", "B", "B", "B", "B", "B", "B", "B", "B", "B", "B", "B", "B", "B", "B", "B", "B", "B", "B", "B", "B", "B", "Ru", "Ru", "Ru", "Ru", "Ru", "Ru", "Ru", "Ru", "Ru", "Ru", "Ru", "Ru", "Ru", "Ru", "Al", "As", "As", "As", "As", "As", "As", "Al", "Al", "Al", "Al", "Al", "Al", "As", "As", "As", "As", "As", "As", "Al", "Al", "Al", "Al", "Al", "Al", "As", "As", "As", "As", "As", "As", "Al", "Al", "Al", "Al", "Al", "Al", "As", "As", "As", "As", "As", "As", "Al", "Al", "Al", "Al", "Al", "Al", "As", "As", "As", "As", "As", "As", "Al", "Al", "Al", "Al", "Al", "Al", "As", "As", "As", "As", "As", "As", "Al", "Al", "Al", "Al", "Al", "Al", "As", "As", "As", "As", "As", "As", "Al", "Al", "Al", "Al", "Al", "Al", "As", "As", "As", "As", "As", "As", "Al", "Al", "Al", "Al", "Al", "Al", "As", "As", "As", "As", "As", "As", "Al", "Ru", "Ru", "Ru", "Ru", "Ru", "Ru", "Ru", "Ru", "Ru", "Ru", "Ru", "Ru", "Ru", "Ru", "B", "B", "B", "B", "B", "B", "B", "B", "B", "B", "B", "B", "B", "B", "B", "B", "B", "B", "B", "B", "B", "B", "B", "B", "B", "B", "B", "B", "Ru", "Ru", "Ru", "Ru", "Ru", "Ru", "Ru", "Ru", "Ru", "Ru", "Ru", "Ru", "Ru", "Ru", "B", "B", "B", "B", "B", "B", "B", "B", "B", "B", "B", "B", "B", "B", "Ru", "Ru", "Ru", "Ru", "Ru", "Ru", "Ru", "Ru", "Ru", "Ru", "Ru", "Ru", "Ru", "Ru", "B", "B", "B", "B", "B", "B", "B", "B", "B", "B", "B", "B", "B", "B", "B", "B", "B", "B", "B", "B", "B", "B", "B", "B", "B", "B", "B", "B", "Ru", "Ru", "Ru", "Ru", "Ru", "Ru", "Ru", "Ru", "Ru", "Ru", "Ru", "Ru", "Ru", "Ru", "B", "B", "B", "B", "B", "B", "B", "B", "B", "B", "B", "B", "B", "B", "Ru", "Ru", "Ru", "Ru", "Ru", "Ru", "Ru", "Ru", "Ru", "Ru", "Ru", "Ru", "Ru", "Ru", "B", "B", "B", "B", "B", "B", "B", "B", "B", "B", "B", "B", "B", "B", "B", "B", "B", "B", "B", "B", "B", "B", "B", "B", "B", "B", "B", "B", "Ru", "Ru", "Ru", "Ru", "Ru", "Ru", "Ru", "Ru", "Ru", "Ru", "Ru", "Ru", "Ru", "Ru", "B", "B", "B", "B", "B", "B", "B", "B", "B", "B", "B", "B", "B", "B", "Ru", "Ru", "Ru", "Ru", "Ru", "Ru", "Ru", "Ru", "Ru", "Ru", "Ru", "Ru", "Ru", "Ru"], "cartesian_positions_angstrom": [[-7.771, 14.622, -15.672], [-0.32, 1.422, -15.664], [1.137, 6.317, -15.637], [-9.222, 9.732, -15.635], [-4.634, 10.892, -15.614], [-3.465, 5.145, -15.61], [-7.206, 11.752, -15.627], [-9.792, 12.618, -15.641], [-0.91, 4.3, -15.624], [1.687, 3.453, -15.641], [-1.476, 7.179, -15.601], [-6.63, 8.869, -15.595], [-2.034, 10.032, -15.581], [-4.06, 8.016, -15.57], [0.111, 3.027, -14.87], [-0.445, 5.885, -14.842], [-9.357, 14.207, -14.869], [-6.759, 13.31, -14.856], [-8.792, 11.323, -14.845], [2.137, 5.018, -14.852], [-6.193, 10.465, -14.819], [-3.607, 9.589, -14.805], [-11.354, 12.181, -14.848], [-3.028, 6.747, -14.802], [-8.217, 8.435, -14.809], [-1.021, 8.736, -14.795], [-2.46, 3.881, -14.8], [-5.627, 7.607, -14.76], [-7.804, 14.56, -13.565], [-0.331, 1.464, -13.555], [1.107, 6.274, -13.528], [-9.212, 9.751, -13.526], [1.655, 3.419, -13.534], [-4.621, 10.839, -13.496], [-3.492, 5.196, -13.488], [-9.771, 12.624, -13.514], [-1.436, 7.12, -13.48], [-2.057, 9.999, -13.468], [-6.688, 8.923, -13.478], [-0.853, 4.329, -13.488], [-7.244, 11.705, -13.486], [-4.062, 8.003, -13.386], [-11.487, 12.088, -11.58], [-7.817, 10.121, -11.428], [-0.206, 5.936, -11.43], [-3.921, 9.733, -11.41], [-4.061, 6.311, -11.372], [-0.047, 2.455, -11.267], [-8.019, 13.661, -11.248], [-9.881, 9.913, -10.017], [1.857, 6.11, -10.004], [-5.899, 9.936, -9.97], [-1.987, 10.019, -9.942], [-2.106, 6.098, -9.94], [2.006, 2.043, -9.901], [-10.049, 11.981, -8.583], [-5.93, 11.966, -8.548], [-2.096, 4.064, -8.538], [2.002, 4.09, -8.544], [-6.035, 7.993, -8.502], [-1.983, 8.049, -8.487], [-7.998, 12.028, -7.159], [-0.036, 4.026, -7.138], [4.014, 4.015, -7.109], [-4.014, 8.026, -7.098], [-8.009, 8.015, -7.058], [-0.013, 8.04, -7.047], [-8.027, 10.049, -5.692], [-8.03, 14.032, -5.713], [-4.014, 6.036, -5.664], [-4.013, 10.02, -5.668], [0.003, 2.018, -5.705], [-0.004, 6.007, -5.682], [-6.021, 6.021, -4.257], [-6.021, 10.034, -4.257], [-2.007, 2.007, -4.257], [-2.007, 6.021, -4.257], [-10.034, 10.034, -4.257], [2.007, 2.007, -4.257], [-6.021, 8.028, -2.838], [-6.021, 12.041, -2.838], [-2.007, 4.014, -2.838], [-2.007, 8.028, -2.838], [-10.034, 12.041, -2.838], [2.007, 4.014, -2.838], [-4.014, 4.014, -1.419], [-4.014, 8.028, -1.419], [0.0, 0.0, -1.419], [0.0, 4.014, -1.419], [-8.028, 8.028, -1.419], [-8.028, 12.041, -1.419], [-4.014, 6.021, 0.0], [-4.014, 10.034, 0.0], [0.0, 2.007, 0.0], [0.0, 6.021, 0.0], [-8.028, 10.034, 0.0], [-8.028, 14.048, 0.0], [-2.007, 2.007, 1.419], [-2.007, 6.021, 1.419], [-10.034, 10.034, 1.419], [2.007, 2.007, 1.419], [-6.021, 6.021, 1.419], [-6.021, 10.034, 1.419], [-2.007, 4.014, 2.838], [-2.007, 8.028, 2.838], [-10.034, 12.041, 2.838], [2.007, 4.014, 2.838], [-6.021, 8.028, 2.838], [-6.021, 12.041, 2.838], [0.0, 0.0, 4.257], [0.0, 4.014, 4.257], [-8.028, 8.028, 4.257], [-8.028, 12.041, 4.257], [-4.014, 4.014, 4.257], [-4.014, 8.028, 4.257], [0.004, 2.005, 5.656], [0.022, 6.036, 5.7], [-8.055, 10.022, 5.683], [-8.028, 14.05, 5.659], [-4.007, 6.032, 5.723], [-4.015, 10.021, 5.715], [-10.033, 14.036, 7.049], [-6.059, 10.01, 7.094], [-1.962, 2.004, 7.097], [-10.069, 10.044, 7.099], [-1.974, 6.052, 7.124], [-2.006, 10.034, 7.146], [-6.162, 12.025, 8.479], [2.061, 3.973, 8.474], [-1.856, 4.029, 8.506], [-10.069, 12.073, 8.506], [-6.126, 8.027, 8.596], [-1.925, 8.048, 8.653], [-4.239, 12.105, 9.94], [-4.071, 8.006, 9.959], [4.007, 4.004, 9.944], [0.15, 3.984, 9.976], [-3.771, 3.914, 9.987], [-8.127, 12.053, 9.987], [-3.574, 6.002, 11.31], [-4.42, 10.08, 11.331], [-8.592, 10.079, 11.339], [-0.01, 1.977, 11.342], [0.706, 5.925, 11.41], [-7.975, 14.068, 11.42], [-2.018, 9.322, 11.581], [-6.362, 14.291, 13.394], [-1.542, 2.008, 13.4], [1.041, 1.199, 13.465], [3.082, 3.11, 13.475], [-2.686, 7.72, 13.531], [0.477, 4.037, 13.485], [-8.371, 12.354, 13.487], [-2.123, 4.914, 13.518], [-3.253, 10.58, 13.544], [-5.799, 11.438, 13.527], [-5.232, 8.678, 13.547], [-0.096, 6.852, 13.541], [-7.808, 9.484, 13.549], [-4.634, 5.769, 13.579], [-9.974, 11.907, 14.76], [-1.096, 3.586, 14.784], [-0.512, 0.727, 14.773], [-6.806, 8.173, 14.848], [-5.365, 13.057, 14.829], [1.508, 2.736, 14.801], [-7.935, 13.921, 14.806], [-2.216, 9.321, 14.869], [-3.674, 4.438, 14.858], [0.928, 5.599, 14.829], [-7.381, 11.047, 14.844], [-1.652, 6.467, 14.86], [-4.264, 7.346, 14.883], [-4.798, 10.201, 14.894], [-6.374, 14.35, 15.582], [-1.518, 2.009, 15.583], [1.07, 1.142, 15.588], [0.482, 4.01, 15.597], [-8.404, 12.334, 15.6], [-2.094, 4.872, 15.626], [3.068, 3.174, 15.594], [-2.674, 7.747, 15.656], [-5.82, 11.492, 15.636], [-5.26, 8.613, 15.661], [-3.216, 10.624, 15.67], [-0.092, 6.894, 15.653], [-7.808, 9.456, 15.659], [-4.679, 5.74, 15.687], [-3.634, 4.474, 17.081], [-1.635, 6.477, 17.075], [-4.217, 7.35, 17.093], [-6.791, 8.211, 17.098], [-2.209, 9.347, 17.095], [-4.788, 10.225, 17.08], [-7.367, 11.087, 17.06], [-9.946, 11.936, 17.032], [-5.361, 13.091, 17.058], [-7.936, 13.947, 17.024], [1.524, 2.757, 17.031], [-1.057, 3.608, 17.033], [-0.483, 0.755, 17.027], [0.951, 5.615, 17.045], [-4.672, 5.732, 18.515], [-2.667, 7.735, 18.514], [-5.249, 8.613, 18.517], [-7.835, 9.477, 18.501], [-3.244, 10.614, 18.517], [-5.826, 11.485, 18.499], [-8.409, 12.345, 18.476], [1.059, 1.151, 18.468], [-6.4, 14.35, 18.477], [3.068, 3.16, 18.467], [0.486, 4.008, 18.474], [-2.086, 4.864, 18.495], [-1.518, 2.004, 18.474], [-0.084, 6.873, 18.497], [-3.634, 4.474, 19.944], [-1.627, 6.48, 19.943], [-4.211, 7.347, 19.953], [-6.793, 8.216, 19.952], [-2.204, 9.353, 19.952], [-4.786, 10.224, 19.949], [-7.367, 11.088, 19.937], [-9.945, 11.944, 19.922], [-5.36, 13.094, 19.936], [-7.938, 13.951, 19.921], [1.526, 2.762, 19.92], [-1.053, 3.615, 19.926], [-0.481, 0.755, 19.919], [0.954, 5.622, 19.928], [-4.667, 5.737, 21.37], [-2.661, 7.743, 21.37], [-5.243, 8.61, 21.372], [-7.825, 9.475, 21.365], [-3.236, 10.617, 21.371], [-5.818, 11.482, 21.365], [-8.398, 12.341, 21.356], [1.065, 1.155, 21.35], [-6.392, 14.348, 21.356], [3.072, 3.161, 21.35], [0.494, 4.016, 21.353], [-2.086, 4.874, 21.362], [-1.514, 2.009, 21.353], [-0.079, 6.88, 21.362], [-3.656, 4.447, 22.144], [-1.649, 6.454, 22.143], [-4.232, 7.319, 22.15], [-6.813, 8.184, 22.149], [-2.224, 9.325, 22.15], [-4.806, 10.19, 22.148], [-7.387, 11.051, 22.14], [-9.966, 11.907, 22.131], [-5.38, 13.058, 22.14], [-7.959, 13.914, 22.131], [1.504, 2.728, 22.129], [-1.075, 3.585, 22.133], [-0.503, 0.721, 22.129], [0.932, 5.592, 22.134], [-4.691, 5.706, 23.571], [-2.684, 7.712, 23.571], [-5.267, 8.578, 23.573], [-7.849, 9.439, 23.57], [-3.26, 10.585, 23.573], [-5.842, 11.446, 23.57], [-8.423, 12.303, 23.565], [1.041, 1.116, 23.56], [-6.416, 14.31, 23.565], [3.048, 3.123, 23.561], [0.47, 3.98, 23.561], [-2.11, 4.841, 23.566], [-1.537, 1.973, 23.561], [-0.103, 6.848, 23.566], [-3.652, 4.451, 24.999], [-1.646, 6.458, 24.999], [-4.228, 7.324, 25.002], [-6.811, 8.188, 25.004], [-2.221, 9.331, 25.002], [-4.804, 10.195, 25.004], [-7.384, 11.054, 25.004], [-9.963, 11.908, 25.0], [-5.378, 13.06, 25.004], [-7.956, 13.915, 25.0], [1.508, 2.729, 24.997], [-1.071, 3.587, 24.997], [-0.499, 0.722, 24.997], [0.936, 5.594, 24.997], [-4.695, 5.71, 26.434], [-2.688, 7.717, 26.434], [-5.27, 8.581, 26.438], [-7.852, 9.441, 26.442], [-3.264, 10.588, 26.438], [-5.845, 11.448, 26.442], [-8.424, 12.303, 26.442], [1.039, 1.117, 26.438], [-6.418, 14.31, 26.442], [3.046, 3.124, 26.438], [0.467, 3.982, 26.434], [-2.113, 4.845, 26.433], [-1.54, 1.975, 26.434], [-0.106, 6.852, 26.432], [-3.663, 4.453, 27.857], [-1.656, 6.46, 27.857], [-4.238, 7.325, 27.86], [-6.818, 8.187, 27.866], [-2.23, 9.331, 27.859], [-4.812, 10.194, 27.867], [-7.392, 11.052, 27.872], [-9.97, 11.906, 27.872], [-5.385, 13.058, 27.872], [-7.964, 13.914, 27.872], [1.498, 2.728, 27.866], [-1.082, 3.589, 27.86], [-0.508, 0.722, 27.866], [0.925, 5.596, 27.859], [-4.673, 5.746, 28.635], [-2.667, 7.752, 28.635], [-5.249, 8.617, 28.641], [-7.83, 9.477, 28.648], [-3.242, 10.624, 28.641], [-5.823, 11.484, 28.648], [-8.403, 12.34, 28.65], [1.06, 1.153, 28.646], [-6.396, 14.347, 28.65], [3.067, 3.16, 28.646], [0.488, 4.018, 28.639], [-2.092, 4.88, 28.635], [-1.519, 2.011, 28.638], [-0.085, 6.887, 28.634], [-3.639, 4.488, 30.057], [-1.633, 6.494, 30.057], [-4.215, 7.362, 30.06], [-6.796, 8.225, 30.07], [-2.208, 9.368, 30.059], [-4.789, 10.232, 30.071], [-7.369, 11.09, 30.08], [-9.947, 11.943, 30.083], [-5.362, 13.096, 30.08], [-7.94, 13.95, 30.082], [1.522, 2.762, 30.072], [-1.058, 3.622, 30.064], [-0.484, 0.755, 30.072], [0.949, 5.628, 30.06], [-4.675, 5.752, 31.49], [-2.672, 7.756, 31.49], [-5.251, 8.626, 31.504], [-7.834, 9.484, 31.517], [-3.248, 10.629, 31.502], [-5.828, 11.488, 31.521], [-8.406, 12.342, 31.529], [1.061, 1.15, 31.52], [-6.399, 14.349, 31.528], [3.066, 3.158, 31.521], [0.485, 4.013, 31.503], [-2.09, 4.882, 31.493], [-1.517, 2.01, 31.503], [-0.088, 6.89, 31.489], [-3.633, 4.493, 32.918], [-1.635, 6.501, 32.922], [-4.213, 7.368, 32.93], [-6.791, 8.224, 32.938], [-2.205, 9.368, 32.921], [-4.787, 10.235, 32.957], [-7.368, 11.09, 32.968], [-9.944, 11.938, 32.978], [-5.359, 13.096, 32.966], [-7.937, 13.946, 32.975], [1.52, 2.759, 32.955], [-1.059, 3.623, 32.943], [-0.482, 0.754, 32.953], [0.949, 5.626, 32.921]]}, "structure_relaxed_in_r2scan": {"lattice_angstrom": [[4.014, 4.014, 0.0], [-12.041, 12.041, 0.0], [-4.341, 4.32, 49.903]], "species": ["B", "B", "B", "B", "B", "B", "B", "B", "B", "B", "B", "B", "B", "B", "B", "B", "B", "B", "B", "B", "B", "B", "B", "B", "B", "B", "B", "B", "Ru", "Ru", "Ru", "Ru", "Ru", "Ru", "Ru", "Ru", "Ru", "Ru", "Ru", "Ru", "Ru", "Ru", "Al", "As", "As", "As", "As", "As", "As", "Al", "Al", "Al", "Al", "Al", "Al", "As", "As", "As", "As", "As", "As", "Al", "Al", "Al", "Al", "Al", "Al", "As", "As", "As", "As", "As", "As", "Al", "Al", "Al", "Al", "Al", "Al", "As", "As", "As", "As", "As", "As", "Al", "Al", "Al", "Al", "Al", "Al", "As", "As", "As", "As", "As", "As", "Al", "Al", "Al", "Al", "Al", "Al", "As", "As", "As", "As", "As", "As", "Al", "Al", "Al", "Al", "Al", "Al", "As", "As", "As", "As", "As", "As", "Al", "Al", "Al", "Al", "Al", "Al", "As", "As", "As", "As", "As", "As", "Al", "Al", "Al", "Al", "Al", "Al", "As", "As", "As", "As", "As", "As", "Al", "Ru", "Ru", "Ru", "Ru", "Ru", "Ru", "Ru", "Ru", "Ru", "Ru", "Ru", "Ru", "Ru", "Ru", "B", "B", "B", "B", "B", "B", "B", "B", "B", "B", "B", "B", "B", "B", "B", "B", "B", "B", "B", "B", "B", "B", "B", "B", "B", "B", "B", "B", "Ru", "Ru", "Ru", "Ru", "Ru", "Ru", "Ru", "Ru", "Ru", "Ru", "Ru", "Ru", "Ru", "Ru", "B", "B", "B", "B", "B", "B", "B", "B", "B", "B", "B", "B", "B", "B", "Ru", "Ru", "Ru", "Ru", "Ru", "Ru", "Ru", "Ru", "Ru", "Ru", "Ru", "Ru", "Ru", "Ru", "B", "B", "B", "B", "B", "B", "B", "B", "B", "B", "B", "B", "B", "B", "B", "B", "B", "B", "B", "B", "B", "B", "B", "B", "B", "B", "B", "B", "Ru", "Ru", "Ru", "Ru", "Ru", "Ru", "Ru", "Ru", "Ru", "Ru", "Ru", "Ru", "Ru", "Ru", "B", "B", "B", "B", "B", "B", "B", "B", "B", "B", "B", "B", "B", "B", "Ru", "Ru", "Ru", "Ru", "Ru", "Ru", "Ru", "Ru", "Ru", "Ru", "Ru", "Ru", "Ru", "Ru", "B", "B", "B", "B", "B", "B", "B", "B", "B", "B", "B", "B", "B", "B", "B", "B", "B", "B", "B", "B", "B", "B", "B", "B", "B", "B", "B", "B", "Ru", "Ru", "Ru", "Ru", "Ru", "Ru", "Ru", "Ru", "Ru", "Ru", "Ru", "Ru", "Ru", "Ru", "B", "B", "B", "B", "B", "B", "B", "B", "B", "B", "B", "B", "B", "B", "Ru", "Ru", "Ru", "Ru", "Ru", "Ru", "Ru", "Ru", "Ru", "Ru", "Ru", "Ru", "Ru", "Ru"], "cartesian_positions_angstrom": [[-7.78, 14.606, -15.661], [-0.316, 1.427, -15.665], [1.144, 6.32, -15.652], [-9.237, 9.731, -15.644], [-4.64, 10.885, -15.642], [-3.467, 5.154, -15.635], [-7.218, 11.742, -15.634], [-9.806, 12.612, -15.641], [-0.905, 4.303, -15.647], [1.69, 3.452, -15.633], [-1.474, 7.182, -15.618], [-6.637, 8.876, -15.616], [-2.042, 10.036, -15.586], [-4.054, 8.013, -15.581], [0.107, 3.037, -14.874], [-0.44, 5.886, -14.875], [-9.378, 14.195, -14.86], [-6.766, 13.286, -14.862], [-8.802, 11.311, -14.849], [2.144, 5.021, -14.855], [-6.197, 10.462, -14.83], [-3.61, 9.583, -14.818], [-11.368, 12.16, -14.832], [-3.014, 6.747, -14.807], [-8.222, 8.429, -14.849], [-1.026, 8.746, -14.807], [-2.456, 3.892, -14.838], [-5.628, 7.62, -14.775], [-7.816, 14.506, -13.526], [-0.326, 1.497, -13.536], [1.103, 6.29, -13.53], [-9.202, 9.729, -13.53], [1.63, 3.447, -13.514], [-4.603, 10.846, -13.517], [-3.495, 5.192, -13.5], [-9.77, 12.609, -13.504], [-1.4, 7.112, -13.498], [-2.062, 10.037, -13.465], [-6.711, 8.912, -13.483], [-0.852, 4.357, -13.509], [-7.262, 11.69, -13.485], [-4.063, 7.979, -13.369], [-11.389, 12.082, -11.594], [-7.809, 10.115, -11.44], [-0.218, 5.911, -11.446], [-4.001, 9.758, -11.414], [-4.02, 6.304, -11.38], [-0.012, 2.412, -11.239], [-8.035, 13.711, -11.184], [-9.879, 9.942, -10.006], [1.855, 6.092, -10.01], [-5.939, 9.94, -9.909], [-2.006, 10.028, -10.006], [-2.078, 6.104, -9.906], [2.005, 2.03, -9.857], [-10.012, 11.981, -8.527], [-5.941, 11.988, -8.525], [-2.084, 4.054, -8.534], [1.996, 4.087, -8.524], [-6.043, 7.965, -8.498], [-1.984, 8.082, -8.496], [-7.985, 12.032, -7.121], [-0.034, 4.028, -7.129], [4.019, 4.012, -7.107], [-4.013, 8.024, -7.109], [-8.012, 8.006, -7.055], [-0.011, 8.047, -7.057], [-8.02, 10.037, -5.674], [-8.027, 14.041, -5.688], [-4.011, 6.039, -5.66], [-4.016, 10.012, -5.66], [0.002, 2.017, -5.694], [-0.009, 6.018, -5.675], [-6.021, 6.021, -4.257], [-6.021, 10.034, -4.257], [-2.007, 2.007, -4.257], [-2.007, 6.021, -4.257], [-10.034, 10.034, -4.257], [2.007, 2.007, -4.257], [-6.021, 8.028, -2.838], [-6.021, 12.041, -2.838], [-2.007, 4.014, -2.838], [-2.007, 8.028, -2.838], [-10.034, 12.041, -2.838], [2.007, 4.014, -2.838], [-4.014, 4.014, -1.419], [-4.014, 8.028, -1.419], [0.0, 0.0, -1.419], [0.0, 4.014, -1.419], [-8.028, 8.028, -1.419], [-8.028, 12.041, -1.419], [-4.014, 6.021, 0.0], [-4.014, 10.034, 0.0], [0.0, 2.007, 0.0], [0.0, 6.021, 0.0], [-8.028, 10.034, 0.0], [-8.028, 14.048, 0.0], [-2.007, 2.007, 1.419], [-2.007, 6.021, 1.419], [-10.034, 10.034, 1.419], [2.007, 2.007, 1.419], [-6.021, 6.021, 1.419], [-6.021, 10.034, 1.419], [-2.007, 4.014, 2.838], [-2.007, 8.028, 2.838], [-10.034, 12.041, 2.838], [2.007, 4.014, 2.838], [-6.021, 8.028, 2.838], [-6.021, 12.041, 2.838], [0.0, 0.0, 4.257], [0.0, 4.014, 4.257], [-8.028, 8.028, 4.257], [-8.028, 12.041, 4.257], [-4.014, 4.014, 4.257], [-4.014, 8.028, 4.257], [-0.002, 2.003, 5.658], [0.023, 6.033, 5.694], [-8.051, 10.017, 5.687], [-8.03, 14.051, 5.664], [-4.022, 6.024, 5.71], [-4.024, 10.021, 5.724], [-10.042, 14.036, 7.061], [-6.065, 9.979, 7.133], [-1.969, 2.009, 7.118], [-10.065, 10.027, 7.114], [-1.989, 6.025, 7.112], [-2.011, 10.027, 7.168], [-6.169, 12.007, 8.503], [2.023, 3.974, 8.489], [-1.874, 4.027, 8.534], [-10.057, 12.065, 8.509], [-6.105, 7.998, 8.657], [-1.952, 8.009, 8.617], [-4.246, 12.072, 9.983], [-4.022, 7.986, 10.041], [4.0, 3.984, 9.922], [0.126, 3.979, 10.033], [-3.834, 3.913, 9.987], [-8.131, 12.057, 10.03], [-3.539, 5.959, 11.358], [-4.491, 10.066, 11.43], [-8.599, 10.06, 11.369], [0.006, 1.94, 11.371], [0.638, 5.945, 11.463], [-8.0, 14.086, 11.465], [-2.009, 9.232, 11.652], [-6.329, 14.309, 13.413], [-1.528, 2.038, 13.407], [1.041, 1.227, 13.505], [3.092, 3.086, 13.522], [-2.676, 7.75, 13.577], [0.469, 4.044, 13.501], [-8.375, 12.354, 13.51], [-2.151, 4.953, 13.534], [-3.243, 10.597, 13.571], [-5.764, 11.421, 13.565], [-5.219, 8.695, 13.576], [-0.103, 6.853, 13.592], [-7.792, 9.504, 13.58], [-4.616, 5.814, 13.607], [-9.974, 11.927, 14.805], [-1.11, 3.611, 14.806], [-0.513, 0.731, 14.807], [-6.794, 8.194, 14.902], [-5.347, 13.064, 14.862], [1.507, 2.754, 14.85], [-7.92, 13.923, 14.848], [-2.199, 9.342, 14.927], [-3.675, 4.45, 14.904], [0.935, 5.602, 14.865], [-7.366, 11.067, 14.883], [-1.662, 6.484, 14.922], [-4.243, 7.376, 14.941], [-4.777, 10.202, 14.94], [-6.364, 14.357, 15.619], [-1.517, 2.02, 15.615], [1.065, 1.157, 15.637], [0.476, 4.022, 15.627], [-8.395, 12.342, 15.635], [-2.099, 4.887, 15.664], [3.075, 3.182, 15.638], [-2.666, 7.768, 15.72], [-5.804, 11.503, 15.678], [-5.25, 8.625, 15.712], [-3.204, 10.64, 15.718], [-0.089, 6.901, 15.704], [-7.798, 9.474, 15.71], [-4.669, 5.764, 15.74], [-3.636, 4.47, 17.109], [-1.638, 6.474, 17.108], [-4.215, 7.352, 17.129], [-6.79, 8.214, 17.126], [-2.206, 9.351, 17.126], [-4.782, 10.224, 17.107], [-7.362, 11.087, 17.082], [-9.946, 11.934, 17.05], [-5.36, 13.094, 17.079], [-7.933, 13.946, 17.045], [1.52, 2.756, 17.052], [-1.063, 3.603, 17.049], [-0.488, 0.753, 17.045], [0.949, 5.61, 17.065], [-4.671, 5.749, 18.547], [-2.665, 7.754, 18.548], [-5.25, 8.631, 18.549], [-7.832, 9.496, 18.527], [-3.242, 10.634, 18.548], [-5.823, 11.503, 18.525], [-8.411, 12.361, 18.501], [1.054, 1.166, 18.49], [-6.401, 14.366, 18.504], [3.061, 3.174, 18.49], [0.477, 4.025, 18.498], [-2.093, 4.878, 18.524], [-1.526, 2.019, 18.5], [-0.089, 6.886, 18.524], [-3.64, 4.466, 19.944], [-1.634, 6.472, 19.944], [-4.214, 7.344, 19.955], [-6.796, 8.213, 19.952], [-2.207, 9.35, 19.954], [-4.789, 10.22, 19.948], [-7.369, 11.085, 19.932], [-9.95, 11.938, 19.916], [-5.363, 13.09, 19.932], [-7.942, 13.945, 19.916], [1.519, 2.754, 19.913], [-1.06, 3.606, 19.92], [-0.488, 0.747, 19.912], [0.946, 5.614, 19.924], [-4.671, 5.743, 21.362], [-2.664, 7.75, 21.362], [-5.246, 8.618, 21.363], [-7.828, 9.484, 21.355], [-3.239, 10.625, 21.362], [-5.822, 11.491, 21.354], [-8.403, 12.348, 21.344], [1.058, 1.16, 21.338], [-6.396, 14.355, 21.344], [3.064, 3.166, 21.338], [0.486, 4.019, 21.342], [-2.093, 4.877, 21.354], [-1.521, 2.011, 21.342], [-0.086, 6.884, 21.354], [-3.658, 4.452, 22.133], [-1.651, 6.459, 22.133], [-4.231, 7.327, 22.14], [-6.812, 8.194, 22.138], [-2.224, 9.334, 22.139], [-4.805, 10.201, 22.136], [-7.386, 11.062, 22.125], [-9.966, 11.918, 22.115], [-5.378, 13.069, 22.125], [-7.959, 13.924, 22.115], [1.503, 2.735, 22.112], [-1.077, 3.591, 22.117], [-0.504, 0.728, 22.112], [0.929, 5.597, 22.12], [-4.69, 5.729, 23.555], [-2.683, 7.736, 23.556], [-5.264, 8.602, 23.557], [-7.846, 9.466, 23.552], [-3.257, 10.609, 23.556], [-5.839, 11.472, 23.552], [-8.42, 12.328, 23.546], [1.041, 1.14, 23.541], [-6.413, 14.335, 23.545], [3.048, 3.146, 23.541], [0.469, 4.0, 23.542], [-2.11, 4.862, 23.549], [-1.537, 1.994, 23.542], [-0.103, 6.868, 23.55], [-3.655, 4.447, 24.973], [-1.648, 6.454, 24.973], [-4.228, 7.322, 24.977], [-6.809, 8.187, 24.978], [-2.221, 9.329, 24.977], [-4.802, 10.194, 24.978], [-7.381, 11.054, 24.976], [-9.962, 11.908, 24.971], [-5.375, 13.06, 24.975], [-7.954, 13.914, 24.971], [1.507, 2.726, 24.968], [-1.074, 3.584, 24.968], [-0.5, 0.719, 24.968], [0.933, 5.59, 24.969], [-4.69, 5.73, 26.395], [-2.684, 7.737, 26.395], [-5.264, 8.603, 26.398], [-7.846, 9.464, 26.4], [-3.258, 10.61, 26.397], [-5.839, 11.47, 26.4], [-8.42, 12.325, 26.4], [1.042, 1.138, 26.395], [-6.413, 14.332, 26.398], [3.048, 3.144, 26.394], [0.468, 4.0, 26.391], [-2.111, 4.863, 26.392], [-1.538, 1.994, 26.391], [-0.104, 6.87, 26.391], [-3.66, 4.455, 27.814], [-1.653, 6.462, 27.813], [-4.232, 7.329, 27.816], [-6.812, 8.193, 27.82], [-2.225, 9.336, 27.816], [-4.804, 10.2, 27.822], [-7.384, 11.058, 27.827], [-9.966, 11.913, 27.827], [-5.378, 13.066, 27.826], [-7.959, 13.92, 27.825], [1.501, 2.733, 27.82], [-1.08, 3.592, 27.816], [-0.505, 0.726, 27.819], [0.927, 5.598, 27.813], [-4.673, 5.746, 28.589], [-2.666, 7.754, 28.589], [-5.246, 8.62, 28.593], [-7.829, 9.48, 28.598], [-3.239, 10.626, 28.592], [-5.821, 11.487, 28.599], [-8.403, 12.342, 28.6], [1.057, 1.154, 28.595], [-6.397, 14.348, 28.6], [3.064, 3.161, 28.595], [0.484, 4.018, 28.589], [-2.095, 4.88, 28.587], [-1.523, 2.011, 28.589], [-0.088, 6.887, 28.586], [-3.643, 4.472, 30.004], [-1.637, 6.478, 30.001], [-4.215, 7.346, 30.004], [-6.795, 8.212, 30.008], [-2.208, 9.353, 30.003], [-4.788, 10.219, 30.013], [-7.369, 11.077, 30.021], [-9.95, 11.929, 30.024], [-5.363, 13.084, 30.021], [-7.944, 13.935, 30.021], [1.517, 2.748, 30.014], [-1.065, 3.607, 30.007], [-0.49, 0.741, 30.013], [0.942, 5.614, 30.001], [-4.674, 5.756, 31.412], [-2.666, 7.761, 31.409], [-5.246, 8.63, 31.415], [-7.833, 9.49, 31.429], [-3.238, 10.635, 31.418], [-5.825, 11.496, 31.435], [-8.407, 12.349, 31.439], [1.055, 1.155, 31.432], [-6.403, 14.357, 31.443], [3.06, 3.164, 31.432], [0.478, 4.022, 31.416], [-2.098, 4.888, 31.416], [-1.529, 2.017, 31.418], [-0.093, 6.894, 31.412], [-3.64, 4.471, 32.846], [-1.64, 6.479, 32.843], [-4.207, 7.352, 32.845], [-6.788, 8.218, 32.841], [-2.199, 9.352, 32.838], [-4.779, 10.223, 32.862], [-7.365, 11.08, 32.879], [-9.943, 11.928, 32.891], [-5.358, 13.088, 32.878], [-7.937, 13.931, 32.884], [1.513, 2.745, 32.863], [-1.067, 3.609, 32.858], [-0.487, 0.74, 32.858], [0.94, 5.609, 32.835]]}}, {"contact_face": "(0001)", "contact_strains_percent": [6.7, -4.9], "area_angstrom2": 96.7, "formula": "Al46As45B104Ru78", "electron_barrier_eV": 0.87, "hole_barrier_eV": 1.12, "interface_energy_J_per_m2": 1.58, "rough_electron_barriers_at_the_semiconductors_upper_and_lower_faces_from_the_field_in_its_middle_eV": [1.17, 0.58], "depth_of_the_deepest_atom_whose_bonding_differs_from_the_bulks_angstrom": 4.5, "k_mesh": [4, 2, 1], "largest_force_eV_per_angstrom": 0.072, "relaxation_settled": true, "thickest_mixed_layer_angstrom": 0.0, "contact_atoms": 182, "contact_atoms_over_3.6_angstrom_from_the_semiconductors": 145, "structure_from_the_learned_potential": {"lattice_angstrom": [[-8.028, 0.0, 0.0], [-4.014, -12.041, 0.0], [0.746, 2.277, 39.421]], "species": ["B", "B", "B", "B", "B", "B", "B", "B", "B", "B", "B", "B", "B", "B", "B", "B", "B", "B", "B", "B", "B", "B", "B", "B", "B", "B", "Ru", "Ru", "Ru", "Ru", "Ru", "Ru", "Ru", "Ru", "Ru", "Ru", "Ru", "Ru", "Ru", "Al", "Al", "Al", "As", "As", "As", "As", "As", "As", "Al", "Al", "Al", "Al", "Al", "Al", "As", "As", "As", "As", "As", "As", "Al", "Al", "Al", "Al", "Al", "Al", "As", "As", "As", "As", "As", "As", "Al", "Al", "Al", "Al", "Al", "Al", "As", "As", "As", "As", "As", "As", "Al", "Al", "Al", "Al", "Al", "Al", "As", "As", "As", "As", "As", "As", "Al", "Al", "Al", "Al", "Al", "Al", "As", "As", "As", "As", "As", "As", "Al", "Al", "Al", "Al", "Al", "Al", "As", "As", "As", "As", "As", "As", "Al", "Al", "Al", "Al", "Al", "Al", "Al", "As", "As", "As", "Ru", "Ru", "Ru", "Ru", "Ru", "Ru", "Ru", "Ru", "Ru", "Ru", "Ru", "Ru", "Ru", "B", "B", "B", "B", "B", "B", "B", "B", "B", "B", "B", "B", "B", "B", "B", "B", "B", "B", "B", "B", "B", "B", "B", "B", "B", "B", "Ru", "Ru", "Ru", "Ru", "Ru", "Ru", "Ru", "Ru", "Ru", "Ru", "Ru", "Ru", "Ru", "B", "B", "B", "B", "B", "B", "B", "B", "B", "B", "B", "B", "B", "Ru", "Ru", "Ru", "Ru", "Ru", "Ru", "Ru", "Ru", "Ru", "Ru", "Ru", "Ru", "Ru", "B", "B", "B", "B", "B", "B", "B", "B", "B", "B", "B", "B", "B", "B", "B", "B", "B", "B", "B", "B", "B", "B", "B", "B", "B", "B", "Ru", "Ru", "Ru", "Ru", "Ru", "Ru", "Ru", "Ru", "Ru", "Ru", "Ru", "Ru", "Ru", "B", "B", "B", "B", "B", "B", "B", "B", "B", "B", "B", "B", "B", "Ru", "Ru", "Ru", "Ru", "Ru", "Ru", "Ru", "Ru", "Ru", "Ru", "Ru", "Ru", "Ru"], "cartesian_positions_angstrom": [[-6.693, -10.654, -13.008], [-6.118, -5.099, -12.974], [-3.903, -9.707, -12.999], [-8.574, -3.223, -12.967], [-9.468, -11.576, -12.981], [-0.215, -0.475, -12.98], [-3.644, -6.944, -12.954], [-3.365, -4.169, -12.952], [-9.157, -8.806, -12.954], [-3.035, -1.419, -12.955], [-6.421, -7.875, -12.943], [-8.878, -6.014, -12.927], [-5.802, -2.313, -12.924], [-4.953, -10.988, -12.243], [-9.972, -7.269, -12.184], [-1.653, -4.473, -12.181], [-1.341, -1.717, -12.182], [-7.796, -11.934, -12.182], [-10.247, -10.063, -12.178], [-6.576, -0.792, -12.166], [-4.728, -8.2, -12.161], [-6.937, -3.541, -12.142], [-4.416, -5.458, -12.139], [-7.47, -9.173, -12.135], [-7.192, -6.349, -12.111], [-4.131, -2.654, -12.103], [-6.558, -10.809, -10.933], [-6.059, -4.996, -10.894], [-3.932, -9.73, -10.916], [-0.247, -0.459, -10.896], [-3.284, -4.19, -10.869], [-3.568, -6.987, -10.87], [-8.664, -3.189, -10.867], [-9.485, -11.601, -10.879], [-2.972, -1.389, -10.862], [-6.384, -7.908, -10.821], [-9.251, -8.75, -10.824], [-5.878, -2.274, -10.81], [-9.005, -5.946, -10.777], [-7.543, -9.695, -9.061], [-7.199, -6.002, -8.997], [-10.402, -10.107, -8.93], [-1.755, -4.153, -8.761], [-9.958, -7.592, -8.613], [-2.216, -0.003, -8.709], [-5.877, -3.866, -8.61], [-6.097, -0.524, -8.582], [-6.049, -7.977, -8.239], [-0.144, -0.002, -7.281], [-3.837, -4.075, -7.238], [-4.111, -0.118, -7.134], [-7.931, -3.87, -7.153], [-3.903, -8.065, -7.079], [-8.135, -7.935, -6.864], [-8.023, -5.866, -5.629], [-8.053, -1.924, -5.71], [-3.98, -6.022, -5.717], [-3.979, -2.101, -5.709], [-8.07, -10.093, -5.687], [-4.015, -10.094, -5.718], [-6.021, -10.034, -4.257], [-6.021, -6.021, -4.257], [-10.034, -10.034, -4.257], [-2.007, -6.021, -4.257], [-2.007, -2.007, -4.257], [-6.021, -2.007, -4.257], [-6.021, -8.028, -2.838], [-6.021, -4.014, -2.838], [-10.034, -8.028, -2.838], [-2.007, -4.014, -2.838], [-2.007, 0.0, -2.838], [-6.021, 0.0, -2.838], [-4.014, -12.041, -1.419], [-4.014, -8.028, -1.419], [-8.028, -12.041, -1.419], [-8.028, -8.028, -1.419], [-8.028, -4.014, -1.419], [-4.014, -4.014, -1.419], [-4.014, -10.034, 0.0], [-4.014, -6.021, 0.0], [-8.028, -10.034, 0.0], [-8.028, -6.021, 0.0], [-8.028, -2.007, 0.0], [-4.014, -2.007, 0.0], [-6.021, -2.007, 1.419], [-10.034, -10.034, 1.419], [-2.007, -2.007, 1.419], [-6.021, -10.034, 1.419], [-6.021, -6.021, 1.419], [-2.007, -6.021, 1.419], [-10.034, -12.041, 2.838], [-10.034, -8.028, 2.838], [-6.021, -12.041, 2.838], [-6.021, -8.028, 2.838], [-6.021, -4.014, 2.838], [-2.007, -4.014, 2.838], [-4.014, -4.014, 4.257], [-8.028, -12.041, 4.257], [-8.028, -4.014, 4.257], [-4.014, -12.041, 4.257], [-4.014, -8.028, 4.257], [-8.028, -8.028, 4.257], [-4.064, -2.016, 5.643], [-8.007, -10.035, 5.721], [-8.002, -2.014, 5.698], [-3.982, -10.04, 5.638], [-4.04, -6.008, 5.722], [-8.051, -6.011, 5.673], [-2.06, -1.991, 6.998], [-5.933, -10.0, 7.084], [-10.062, -9.986, 7.113], [-10.026, -6.052, 7.124], [-6.092, -5.991, 7.133], [-5.992, -2.027, 7.168], [-5.903, -8.009, 8.482], [-2.122, -3.948, 8.497], [-9.927, -12.001, 8.514], [-1.838, -0.04, 8.488], [-10.017, -8.029, 8.621], [-6.113, -4.034, 8.686], [-7.818, -8.552, 9.967], [-7.808, -11.318, 10.046], [-4.035, -7.469, 10.1], [-8.227, -3.687, 10.118], [-4.025, -4.494, 10.122], [-7.802, -0.544, 10.149], [-2.293, -1.796, 10.273], [-4.718, -1.775, 10.428], [-8.289, -6.206, 10.478], [-3.576, -10.078, 10.513], [-0.783, -2.203, 12.247], [-3.97, -5.931, 12.309], [-7.173, -9.654, 12.316], [-9.48, -7.739, 12.337], [-3.417, -0.417, 12.356], [-3.684, -3.12, 12.361], [-4.578, -11.445, 12.37], [-9.92, -10.497, 12.369], [-6.774, -6.858, 12.36], [-6.426, -4.086, 12.366], [-9.168, -4.999, 12.378], [-4.26, -8.704, 12.384], [-6.067, -1.323, 12.399], [-6.302, -11.158, 13.634], [-5.986, -8.406, 13.641], [-5.631, -5.624, 13.635], [-2.867, -4.67, 13.648], [-2.535, -1.894, 13.652], [-3.18, -7.436, 13.656], [-8.769, -9.295, 13.658], [-7.799, -0.936, 13.662], [-8.116, -3.725, 13.662], [-5.066, -0.004, 13.68], [-5.336, -2.825, 13.696], [-8.422, -6.513, 13.69], [-3.524, -10.22, 13.719], [-0.864, -2.206, 14.429], [-7.074, -9.646, 14.439], [-3.957, -5.923, 14.448], [-6.427, -4.089, 14.453], [-9.534, -7.774, 14.455], [-6.723, -6.874, 14.459], [-3.355, -0.368, 14.474], [-9.846, -10.555, 14.478], [-3.631, -3.16, 14.479], [-4.625, -11.492, 14.488], [-9.225, -4.974, 14.482], [-6.147, -1.287, 14.495], [-4.303, -8.688, 14.496], [-5.677, -5.606, 15.852], [-2.903, -4.673, 15.87], [-8.146, -3.736, 15.858], [-5.366, -2.826, 15.864], [-6.015, -8.384, 15.865], [-3.222, -7.444, 15.866], [-8.464, -6.522, 15.857], [-6.333, -11.151, 15.866], [-3.549, -10.226, 15.878], [-8.792, -9.297, 15.862], [-2.584, -1.894, 15.859], [-7.86, -0.962, 15.873], [-5.083, -0.036, 15.876], [-3.951, -5.919, 17.27], [-9.193, -4.99, 17.266], [-6.415, -4.072, 17.264], [-3.637, -3.141, 17.266], [-4.274, -8.693, 17.271], [-9.513, -7.767, 17.267], [-6.73, -6.846, 17.263], [-4.592, -11.48, 17.273], [-9.832, -10.549, 17.272], [-7.06, -9.624, 17.27], [-0.864, -2.217, 17.269], [-6.119, -1.295, 17.27], [-3.346, -0.368, 17.264], [-5.688, -5.597, 18.682], [-2.907, -4.67, 18.686], [-8.156, -3.744, 18.684], [-5.38, -2.82, 18.686], [-6.006, -8.374, 18.682], [-3.222, -7.447, 18.684], [-8.467, -6.522, 18.683], [-6.32, -11.154, 18.682], [-3.54, -10.227, 18.686], [-8.787, -9.3, 18.683], [-2.604, -1.892, 18.682], [-7.856, -0.966, 18.684], [-5.08, -0.041, 18.686], [-3.967, -5.926, 20.077], [-9.216, -5.002, 20.077], [-6.44, -4.077, 20.078], [-3.662, -3.151, 20.076], [-4.278, -8.706, 20.074], [-9.525, -7.778, 20.076], [-6.746, -6.854, 20.076], [-4.593, -11.487, 20.073], [-9.841, -10.561, 20.074], [-7.06, -9.633, 20.074], [-0.885, -2.225, 20.076], [-6.136, -1.3, 20.076], [-3.358, -0.374, 20.074], [-5.659, -5.596, 20.856], [-2.881, -4.669, 20.857], [-8.132, -3.744, 20.858], [-5.355, -2.819, 20.858], [-5.966, -8.376, 20.852], [-3.186, -7.447, 20.853], [-8.436, -6.522, 20.856], [-6.282, -11.157, 20.851], [-3.501, -10.229, 20.851], [-8.747, -9.303, 20.852], [-2.577, -1.894, 20.855], [-7.827, -0.968, 20.854], [-5.049, -0.043, 20.854], [-3.939, -5.925, 22.249], [-9.189, -5.001, 22.252], [-6.414, -4.075, 22.256], [-3.638, -3.15, 22.25], [-4.241, -8.706, 22.239], [-9.488, -7.781, 22.248], [-6.713, -6.854, 22.251], [-4.56, -11.487, 22.243], [-9.802, -10.563, 22.246], [-7.021, -9.636, 22.242], [-0.86, -2.224, 22.251], [-6.108, -1.299, 22.251], [-3.328, -0.374, 22.25], [-5.676, -5.597, 23.664], [-2.898, -4.673, 23.664], [-8.155, -3.746, 23.668], [-5.379, -2.824, 23.671], [-5.968, -8.382, 23.651], [-3.186, -7.445, 23.647], [-8.442, -6.521, 23.658], [-6.3, -11.172, 23.655], [-3.505, -10.24, 23.645], [-8.748, -9.312, 23.651], [-2.601, -1.9, 23.667], [-7.847, -0.974, 23.662], [-5.064, -0.052, 23.663], [-3.947, -5.922, 25.064], [-9.195, -4.998, 25.077], [-6.431, -4.075, 25.084], [-3.649, -3.152, 25.07], [-4.217, -8.709, 25.033], [-9.472, -7.779, 25.057], [-6.711, -6.854, 25.067], [-4.569, -11.482, 25.059], [-9.797, -10.562, 25.063], [-7.01, -9.645, 25.051], [-0.871, -2.22, 25.077], [-6.119, -1.29, 25.075], [-3.346, -0.376, 25.079]]}, "structure_relaxed_in_r2scan": {"lattice_angstrom": [[-8.028, 0.0, 0.0], [-4.014, -12.041, 0.0], [0.766, 2.262, 39.379]], "species": ["B", "B", "B", "B", "B", "B", "B", "B", "B", "B", "B", "B", "B", "B", "B", "B", "B", "B", "B", "B", "B", "B", "B", "B", "B", "B", "Ru", "Ru", "Ru", "Ru", "Ru", "Ru", "Ru", "Ru", "Ru", "Ru", "Ru", "Ru", "Ru", "Al", "Al", "Al", "As", "As", "As", "As", "As", "As", "Al", "Al", "Al", "Al", "Al", "Al", "As", "As", "As", "As", "As", "As", "Al", "Al", "Al", "Al", "Al", "Al", "As", "As", "As", "As", "As", "As", "Al", "Al", "Al", "Al", "Al", "Al", "As", "As", "As", "As", "As", "As", "Al", "Al", "Al", "Al", "Al", "Al", "As", "As", "As", "As", "As", "As", "Al", "Al", "Al", "Al", "Al", "Al", "As", "As", "As", "As", "As", "As", "Al", "Al", "Al", "Al", "Al", "Al", "As", "As", "As", "As", "As", "As", "Al", "Al", "Al", "Al", "Al", "Al", "Al", "As", "As", "As", "Ru", "Ru", "Ru", "Ru", "Ru", "Ru", "Ru", "Ru", "Ru", "Ru", "Ru", "Ru", "Ru", "B", "B", "B", "B", "B", "B", "B", "B", "B", "B", "B", "B", "B", "B", "B", "B", "B", "B", "B", "B", "B", "B", "B", "B", "B", "B", "Ru", "Ru", "Ru", "Ru", "Ru", "Ru", "Ru", "Ru", "Ru", "Ru", "Ru", "Ru", "Ru", "B", "B", "B", "B", "B", "B", "B", "B", "B", "B", "B", "B", "B", "Ru", "Ru", "Ru", "Ru", "Ru", "Ru", "Ru", "Ru", "Ru", "Ru", "Ru", "Ru", "Ru", "B", "B", "B", "B", "B", "B", "B", "B", "B", "B", "B", "B", "B", "B", "B", "B", "B", "B", "B", "B", "B", "B", "B", "B", "B", "B", "Ru", "Ru", "Ru", "Ru", "Ru", "Ru", "Ru", "Ru", "Ru", "Ru", "Ru", "Ru", "Ru", "B", "B", "B", "B", "B", "B", "B", "B", "B", "B", "B", "B", "B", "Ru", "Ru", "Ru", "Ru", "Ru", "Ru", "Ru", "Ru", "Ru", "Ru", "Ru", "Ru", "Ru"], "cartesian_positions_angstrom": [[-6.718, -10.635, -13.01], [-6.128, -5.078, -12.976], [-3.927, -9.683, -12.998], [-8.584, -3.199, -12.983], [-9.501, -11.549, -12.982], [-0.228, -0.452, -12.977], [-3.649, -6.916, -12.962], [-3.372, -4.14, -12.966], [-9.174, -8.778, -12.948], [-3.057, -1.384, -12.966], [-6.429, -7.849, -12.948], [-8.887, -5.98, -12.926], [-5.819, -2.296, -12.923], [-4.978, -10.962, -12.236], [-9.985, -7.241, -12.171], [-1.675, -4.439, -12.2], [-1.367, -1.693, -12.185], [-7.836, -11.908, -12.181], [-10.28, -10.039, -12.158], [-6.594, -0.794, -12.157], [-4.728, -8.175, -12.18], [-6.956, -3.521, -12.142], [-4.429, -5.422, -12.153], [-7.486, -9.146, -12.135], [-7.212, -6.335, -12.099], [-4.148, -2.624, -12.12], [-6.592, -10.796, -10.912], [-6.076, -5.009, -10.874], [-3.986, -9.69, -10.892], [-0.269, -0.436, -10.889], [-3.297, -4.176, -10.874], [-3.589, -6.947, -10.866], [-8.681, -3.177, -10.886], [-9.517, -11.578, -10.86], [-2.998, -1.367, -10.865], [-6.369, -7.923, -10.818], [-9.242, -8.731, -10.802], [-5.87, -2.295, -10.794], [-9.055, -5.906, -10.788], [-7.629, -9.711, -9.07], [-7.245, -6.095, -9.052], [-10.508, -10.051, -8.961], [-1.777, -4.072, -8.766], [-9.886, -7.471, -8.676], [-2.179, -0.052, -8.744], [-5.902, -3.876, -8.612], [-5.995, -0.472, -8.567], [-6.04, -8.036, -8.255], [-0.077, 0.004, -7.298], [-3.852, -4.089, -7.242], [-4.043, -0.114, -7.099], [-7.946, -3.889, -7.148], [-3.843, -8.117, -7.149], [-8.12, -7.921, -6.877], [-8.027, -5.874, -5.614], [-8.044, -1.928, -5.712], [-3.975, -6.065, -5.737], [-3.98, -2.107, -5.694], [-8.06, -10.075, -5.675], [-4.014, -10.101, -5.711], [-6.021, -10.034, -4.257], [-6.021, -6.021, -4.257], [-10.034, -10.034, -4.257], [-2.007, -6.021, -4.257], [-2.007, -2.007, -4.257], [-6.021, -2.007, -4.257], [-6.021, -8.028, -2.838], [-6.021, -4.014, -2.838], [-10.034, -8.028, -2.838], [-2.007, -4.014, -2.838], [-2.007, 0.0, -2.838], [-6.021, 0.0, -2.838], [-4.014, -12.041, -1.419], [-4.014, -8.028, -1.419], [-8.028, -12.041, -1.419], [-8.028, -8.028, -1.419], [-8.028, -4.014, -1.419], [-4.014, -4.014, -1.419], [-4.014, -10.034, 0.0], [-4.014, -6.021, 0.0], [-8.028, -10.034, 0.0], [-8.028, -6.021, 0.0], [-8.028, -2.007, 0.0], [-4.014, -2.007, 0.0], [-6.021, -2.007, 1.419], [-10.034, -10.034, 1.419], [-2.007, -2.007, 1.419], [-6.021, -10.034, 1.419], [-6.021, -6.021, 1.419], [-2.007, -6.021, 1.419], [-10.034, -12.041, 2.838], [-10.034, -8.028, 2.838], [-6.021, -12.041, 2.838], [-6.021, -8.028, 2.838], [-6.021, -4.014, 2.838], [-2.007, -4.014, 2.838], [-4.014, -4.014, 4.257], [-8.028, -12.041, 4.257], [-8.028, -4.014, 4.257], [-4.014, -12.041, 4.257], [-4.014, -8.028, 4.257], [-8.028, -8.028, 4.257], [-4.063, -2.014, 5.643], [-7.997, -10.037, 5.712], [-8.01, -2.013, 5.701], [-4.003, -10.044, 5.624], [-4.05, -6.006, 5.72], [-8.042, -6.009, 5.67], [-2.068, -1.992, 7.022], [-5.932, -9.987, 7.101], [-10.075, -10.005, 7.074], [-10.024, -6.05, 7.111], [-6.096, -6.015, 7.163], [-5.992, -2.007, 7.169], [-5.909, -8.019, 8.534], [-2.148, -3.965, 8.505], [-9.918, -11.987, 8.52], [-1.831, -0.039, 8.506], [-10.01, -8.056, 8.547], [-6.143, -4.004, 8.699], [-7.857, -8.536, 10.007], [-7.816, -11.292, 10.112], [-3.977, -7.482, 10.109], [-8.274, -3.72, 10.142], [-4.05, -4.51, 10.147], [-7.755, -0.557, 10.21], [-2.28, -1.743, 10.331], [-4.725, -1.82, 10.433], [-8.332, -6.22, 10.488], [-3.469, -10.072, 10.504], [-0.784, -2.206, 12.241], [-3.978, -5.935, 12.295], [-7.155, -9.658, 12.288], [-9.47, -7.708, 12.356], [-3.431, -0.406, 12.35], [-3.727, -3.128, 12.369], [-4.575, -11.436, 12.356], [-9.9, -10.5, 12.365], [-6.786, -6.834, 12.377], [-6.404, -4.098, 12.374], [-9.17, -4.994, 12.401], [-4.256, -8.709, 12.379], [-6.078, -1.329, 12.38], [-6.298, -11.157, 13.644], [-5.984, -8.399, 13.65], [-5.614, -5.642, 13.664], [-2.872, -4.676, 13.672], [-2.544, -1.907, 13.661], [-3.162, -7.435, 13.668], [-8.75, -9.289, 13.662], [-7.812, -0.944, 13.673], [-8.115, -3.726, 13.683], [-5.078, -0.005, 13.693], [-5.359, -2.826, 13.715], [-8.412, -6.518, 13.716], [-3.504, -10.223, 13.721], [-0.878, -2.207, 14.431], [-7.065, -9.641, 14.44], [-3.951, -5.931, 14.456], [-6.442, -4.099, 14.47], [-9.536, -7.784, 14.476], [-6.723, -6.883, 14.48], [-3.361, -0.372, 14.486], [-9.839, -10.55, 14.483], [-3.649, -3.165, 14.498], [-4.63, -11.485, 14.478], [-9.238, -4.976, 14.502], [-6.167, -1.287, 14.502], [-4.302, -8.686, 14.496], [-5.658, -5.606, 15.859], [-2.902, -4.674, 15.878], [-8.147, -3.73, 15.862], [-5.376, -2.817, 15.866], [-5.992, -8.388, 15.87], [-3.201, -7.442, 15.869], [-8.444, -6.522, 15.863], [-6.316, -11.151, 15.863], [-3.531, -10.221, 15.869], [-8.76, -9.298, 15.864], [-2.587, -1.896, 15.858], [-7.869, -0.955, 15.867], [-5.073, -0.034, 15.871], [-3.965, -5.93, 17.276], [-9.214, -4.998, 17.262], [-6.443, -4.083, 17.26], [-3.667, -3.15, 17.263], [-4.277, -8.698, 17.27], [-9.521, -7.78, 17.266], [-6.737, -6.856, 17.263], [-4.605, -11.479, 17.266], [-9.84, -10.552, 17.262], [-7.06, -9.633, 17.276], [-0.893, -2.223, 17.265], [-6.151, -1.293, 17.264], [-3.362, -0.376, 17.261], [-5.675, -5.594, 18.668], [-2.897, -4.666, 18.673], [-8.154, -3.739, 18.67], [-5.381, -2.814, 18.668], [-5.983, -8.373, 18.67], [-3.201, -7.446, 18.67], [-8.45, -6.518, 18.669], [-6.306, -11.154, 18.668], [-3.522, -10.225, 18.669], [-8.767, -9.299, 18.668], [-2.602, -1.891, 18.667], [-7.856, -0.961, 18.669], [-5.074, -0.037, 18.669], [-3.966, -5.925, 20.05], [-9.219, -5.0, 20.053], [-6.444, -4.074, 20.052], [-3.671, -3.149, 20.05], [-4.274, -8.704, 20.048], [-9.521, -7.776, 20.051], [-6.743, -6.852, 20.05], [-4.596, -11.482, 20.05], [-9.84, -10.557, 20.048], [-7.057, -9.63, 20.048], [-0.893, -2.221, 20.052], [-6.144, -1.296, 20.049], [-3.364, -0.371, 20.05], [-5.657, -5.587, 20.845], [-2.879, -4.661, 20.848], [-8.132, -3.735, 20.846], [-5.358, -2.811, 20.845], [-5.964, -8.368, 20.843], [-3.182, -7.441, 20.844], [-8.431, -6.515, 20.844], [-6.286, -11.149, 20.842], [-3.501, -10.223, 20.842], [-8.746, -9.296, 20.843], [-2.582, -1.886, 20.844], [-7.831, -0.958, 20.845], [-5.053, -0.035, 20.842], [-3.946, -5.921, 22.224], [-9.194, -4.996, 22.231], [-6.426, -4.068, 22.234], [-3.651, -3.143, 22.228], [-4.253, -8.7, 22.218], [-9.496, -7.773, 22.228], [-6.72, -6.846, 22.228], [-4.579, -11.479, 22.224], [-9.82, -10.555, 22.223], [-7.037, -9.628, 22.222], [-0.873, -2.216, 22.227], [-6.123, -1.293, 22.226], [-3.346, -0.366, 22.226], [-5.657, -5.582, 23.634], [-2.876, -4.661, 23.625], [-8.134, -3.729, 23.637], [-5.364, -2.81, 23.639], [-5.961, -8.367, 23.623], [-3.178, -7.433, 23.618], [-8.426, -6.507, 23.63], [-6.293, -11.158, 23.624], [-3.494, -10.226, 23.616], [-8.746, -9.296, 23.625], [-2.587, -1.882, 23.632], [-7.832, -0.957, 23.626], [-5.056, -0.035, 23.625], [-3.948, -5.916, 25.021], [-9.187, -4.989, 25.044], [-6.432, -4.07, 25.053], [-3.653, -3.147, 25.03], [-4.237, -8.7, 25.002], [-9.49, -7.764, 25.031], [-6.72, -6.845, 25.035], [-4.582, -11.474, 25.022], [-9.813, -10.556, 25.028], [-7.037, -9.634, 25.016], [-0.875, -2.211, 25.031], [-6.123, -1.283, 25.034], [-3.361, -0.366, 25.037]]}}, {"contact_face": "(0001)", "contact_strains_percent": [-2.5, -6.1], "area_angstrom2": 80.6, "formula": "Al40As45B96Ru72", "electron_barrier_eV": 0.79, "hole_barrier_eV": 1.2, "interface_energy_J_per_m2": 1.41, "k_mesh": [6, 2, 1], "largest_force_eV_per_angstrom": 0.108, "relaxation_settled": true, "thickest_mixed_layer_angstrom": 0.0, "contact_atoms": 168, "contact_atoms_over_3.6_angstrom_from_the_semiconductors": 139, "structure_from_the_learned_potential": {"lattice_angstrom": [[4.014, 4.014, 0.0], [-12.041, 8.028, 0.0], [-5.568, 1.695, 43.448]], "species": ["B", "B", "B", "B", "B", "B", "B", "B", "B", "B", "B", "B", "B", "B", "B", "B", "B", "B", "B", "B", "B", "B", "B", "B", "Ru", "Ru", "Ru", "Ru", "Ru", "Ru", "Ru", "Ru", "Ru", "Ru", "Ru", "Ru", "As", "As", "As", "As", "As", "Al", "Al", "Al", "Al", "Al", "As", "As", "As", "As", "As", "Al", "Al", "Al", "Al", "Al", "As", "As", "As", "As", "As", "Al", "Al", "Al", "Al", "Al", "As", "As", "As", "As", "As", "Al", "Al", "Al", "Al", "Al", "As", "As", "As", "As", "As", "Al", "Al", "Al", "Al", "Al", "As", "As", "As", "As", "As", "Al", "Al", "Al", "Al", "Al", "As", "As", "As", "As", "As", "Al", "Al", "Al", "Al", "Al", "As", "As", "As", "As", "As", "Al", "Al", "Al", "Al", "Al", "As", "As", "As", "As", "As", "Ru", "Ru", "Ru", "Ru", "Ru", "Ru", "Ru", "Ru", "Ru", "Ru", "Ru", "Ru", "B", "B", "B", "B", "B", "B", "B", "B", "B", "B", "B", "B", "B", "B", "B", "B", "B", "B", "B", "B", "B", "B", "B", "B", "Ru", "Ru", "Ru", "Ru", "Ru", "Ru", "Ru", "Ru", "Ru", "Ru", "Ru", "Ru", "B", "B", "B", "B", "B", "B", "B", "B", "B", "B", "B", "B", "Ru", "Ru", "Ru", "Ru", "Ru", "Ru", "Ru", "Ru", "Ru", "Ru", "Ru", "Ru", "B", "B", "B", "B", "B", "B", "B", "B", "B", "B", "B", "B", "B", "B", "B", "B", "B", "B", "B", "B", "B", "B", "B", "B", "Ru", "Ru", "Ru", "Ru", "Ru", "Ru", "Ru", "Ru", "Ru", "Ru", "Ru", "Ru", "B", "B", "B", "B", "B", "B", "B", "B", "B", "B", "B", "B", "Ru", "Ru", "Ru", "Ru", "Ru", "Ru", "Ru", "Ru", "Ru", "Ru", "Ru", "Ru"], "cartesian_positions_angstrom": [[-3.63, 5.704, -15.618], [-0.298, 2.384, -15.617], [-0.97, 5.023, -15.624], [-2.946, 3.047, -15.621], [1.732, 4.361, -15.578], [-6.963, 9.048, -15.532], [-9.66, 9.716, -15.546], [-6.315, 6.375, -15.542], [-9.004, 7.057, -15.531], [-1.625, 7.714, -15.572], [-7.638, 11.74, -15.525], [-4.304, 8.382, -15.522], [0.585, 5.504, -14.856], [-2.096, 6.153, -14.832], [-4.083, 4.176, -14.828], [1.241, 2.835, -14.799], [-4.774, 6.844, -14.783], [-0.752, 0.832, -14.791], [-1.432, 3.505, -14.824], [-8.111, 10.205, -14.755], [-7.449, 7.519, -14.751], [-6.776, 4.82, -14.745], [-5.432, 9.506, -14.726], [-10.129, 8.177, -14.718], [-3.636, 5.712, -13.501], [-0.289, 2.37, -13.496], [-0.921, 5.059, -13.506], [-3.006, 3.011, -13.503], [-1.59, 7.681, -13.466], [1.688, 4.404, -13.466], [-9.649, 9.761, -13.425], [-6.314, 6.372, -13.424], [-7.014, 9.074, -13.408], [-8.953, 7.024, -13.4], [-7.691, 11.754, -13.337], [-4.273, 8.365, -13.333], [-8.003, 10.137, -11.357], [0.037, 6.012, -11.381], [-8.064, 5.954, -11.332], [-4.101, 6.573, -11.31], [0.049, 1.494, -11.292], [-2.01, 6.115, -10.04], [-1.993, 1.895, -9.977], [-10.02, 9.972, -9.934], [-6.026, 10.029, -9.913], [-6.049, 6.084, -9.928], [-2.006, 4.021, -8.658], [-5.984, 4.051, -8.533], [1.973, 3.956, -8.503], [-9.998, 8.002, -8.481], [-6.063, 8.052, -8.474], [-3.972, 4.021, -7.134], [-0.047, 4.012, -7.124], [-3.995, 8.031, -7.115], [4.002, 4.008, -7.104], [-8.031, 8.026, -7.032], [-0.013, 2.008, -5.693], [-8.025, 6.001, -5.666], [-8.029, 10.048, -5.663], [0.0, 6.024, -5.704], [-4.002, 6.02, -5.698], [-6.021, 10.034, -4.257], [-2.007, 6.021, -4.257], [-6.021, 6.021, -4.257], [-10.034, 10.034, -4.257], [-2.007, 2.007, -4.257], [-10.034, 8.028, -2.838], [-2.007, 8.028, -2.838], [-6.021, 8.028, -2.838], [2.007, 4.014, -2.838], [-2.007, 4.014, -2.838], [-4.014, 8.028, -1.419], [0.0, 4.014, -1.419], [-4.014, 4.014, -1.419], [-8.028, 8.028, -1.419], [4.014, 4.014, -1.419], [-8.028, 6.021, 0.0], [0.0, 6.021, 0.0], [-4.014, 6.021, 0.0], [-8.028, 10.034, 0.0], [0.0, 2.007, 0.0], [-2.007, 6.021, 1.419], [2.007, 2.007, 1.419], [-2.007, 2.007, 1.419], [-6.021, 6.021, 1.419], [-6.021, 10.034, 1.419], [-2.007, 8.028, 2.838], [2.007, 4.014, 2.838], [-2.007, 4.014, 2.838], [-6.021, 8.028, 2.838], [-10.034, 8.028, 2.838], [0.0, 4.014, 4.257], [-8.028, 8.028, 4.257], [4.014, 4.014, 4.257], [-4.014, 4.014, 4.257], [-4.014, 8.028, 4.257], [0.003, 6.006, 5.699], [-8.034, 10.046, 5.697], [0.004, 2.009, 5.706], [-3.991, 6.018, 5.664], [-8.045, 6.023, 5.661], [-6.019, 6.017, 7.021], [-6.017, 10.06, 7.102], [-2.008, 6.009, 7.114], [-2.006, 1.961, 7.13], [2.01, 2.05, 7.139], [-5.993, 7.991, 8.449], [-6.04, 4.06, 8.481], [-2.068, 3.976, 8.518], [-10.007, 8.06, 8.532], [2.029, 4.016, 8.665], [-7.958, 8.0, 9.897], [-4.026, 8.053, 9.894], [-0.1, 4.024, 9.977], [-4.082, 4.042, 9.953], [-11.938, 7.997, 10.072], [-0.534, 6.066, 11.282], [-7.438, 9.913, 11.32], [-8.096, 6.014, 11.3], [0.078, 2.035, 11.367], [-3.918, 6.097, 11.357], [-5.679, 9.896, 13.317], [-2.293, 6.482, 13.331], [-7.02, 5.224, 13.387], [-4.972, 7.167, 13.393], [-7.672, 7.88, 13.402], [-4.288, 4.531, 13.417], [-10.38, 8.586, 13.445], [-1.613, 3.839, 13.454], [1.008, 3.15, 13.487], [-0.955, 1.223, 13.493], [-8.336, 10.545, 13.475], [0.365, 5.863, 13.49], [-5.87, 4.05, 14.708], [-9.226, 7.404, 14.723], [-4.536, 8.748, 14.714], [-6.529, 6.732, 14.734], [-3.844, 6.068, 14.744], [1.505, 4.725, 14.812], [-7.201, 9.409, 14.767], [-3.181, 3.382, 14.791], [-1.172, 5.403, 14.788], [-9.868, 10.098, 14.809], [-11.904, 8.073, 14.812], [-0.516, 2.729, 14.842], [-5.662, 9.878, 15.507], [-2.31, 6.543, 15.516], [-7.674, 7.863, 15.522], [-10.344, 8.54, 15.556], [-6.989, 5.179, 15.519], [-4.332, 4.517, 15.537], [-1.658, 3.871, 15.568], [-5.0, 7.217, 15.52], [1.039, 3.208, 15.606], [-0.994, 1.171, 15.614], [-8.342, 10.555, 15.597], [0.381, 5.859, 15.609], [-6.544, 6.742, 16.972], [-3.869, 6.081, 16.968], [-4.535, 8.755, 16.969], [-5.875, 4.068, 16.984], [-3.199, 3.411, 17.02], [-0.527, 2.74, 17.036], [-9.888, 10.086, 17.033], [-1.197, 5.414, 17.011], [1.485, 4.739, 17.07], [-11.888, 8.085, 17.038], [-9.218, 7.41, 16.974], [-7.208, 9.413, 16.994], [-7.664, 7.865, 18.42], [-4.987, 7.204, 18.41], [-5.653, 9.877, 18.419], [-6.995, 5.194, 18.414], [-4.326, 4.536, 18.43], [-1.646, 3.867, 18.46], [1.031, 3.184, 18.476], [-2.319, 6.538, 18.429], [0.355, 5.874, 18.466], [-0.969, 1.186, 18.476], [-10.331, 8.534, 18.452], [-8.329, 10.543, 18.452], [-6.54, 6.747, 19.854], [-3.865, 6.08, 19.861], [-4.533, 8.754, 19.853], [-5.872, 4.073, 19.864], [-3.196, 3.406, 19.891], [-0.52, 2.736, 19.906], [-9.884, 10.092, 19.898], [-1.19, 5.413, 19.889], [1.487, 4.743, 19.914], [-11.891, 8.085, 19.899], [-9.215, 7.415, 19.866], [-7.208, 9.422, 19.869], [-7.662, 7.873, 21.317], [-4.986, 7.204, 21.311], [-5.656, 9.88, 21.317], [-6.993, 5.198, 21.309], [-4.317, 4.53, 21.329], [-1.641, 3.86, 21.355], [1.035, 3.19, 21.362], [-2.311, 6.536, 21.33], [0.366, 5.868, 21.355], [-0.971, 1.184, 21.362], [-10.337, 8.542, 21.343], [-8.33, 10.549, 21.345], [-6.523, 6.737, 22.073], [-3.846, 6.068, 22.082], [-4.517, 8.743, 22.073], [-5.853, 4.06, 22.083], [-3.177, 3.392, 22.109], [-0.502, 2.723, 22.124], [-9.868, 10.081, 22.115], [-1.171, 5.398, 22.108], [1.505, 4.73, 22.126], [-11.875, 8.074, 22.116], [-9.2, 7.405, 22.087], [-7.193, 9.412, 22.088], [-7.648, 7.86, 23.534], [-4.97, 7.189, 23.529], [-5.642, 9.866, 23.534], [-6.977, 5.182, 23.522], [-4.3, 4.513, 23.548], [-1.625, 3.845, 23.576], [1.049, 3.177, 23.581], [-2.293, 6.519, 23.549], [0.381, 5.852, 23.574], [-0.958, 1.17, 23.58], [-10.325, 8.529, 23.562], [-8.318, 10.536, 23.566], [-6.52, 6.742, 24.956], [-3.84, 6.065, 24.975], [-4.522, 8.741, 24.956], [-5.846, 4.053, 24.97], [-3.17, 3.388, 25.005], [-0.503, 2.725, 25.022], [-9.87, 10.087, 25.009], [-1.168, 5.394, 25.006], [1.501, 4.732, 25.018], [-11.883, 8.075, 25.009], [-9.205, 7.41, 24.976], [-7.201, 9.422, 24.977], [-7.65, 7.866, 26.396], [-4.967, 7.186, 26.403], [-5.65, 9.866, 26.398], [-6.981, 5.185, 26.37], [-4.296, 4.513, 26.423], [-1.626, 3.846, 26.471], [1.048, 3.179, 26.467], [-2.293, 6.517, 26.43], [0.375, 5.854, 26.458], [-0.966, 1.171, 26.464], [-10.336, 8.534, 26.437], [-8.324, 10.537, 26.459]]}, "structure_relaxed_in_r2scan": {"lattice_angstrom": [[4.014, 4.014, 0.0], [-12.041, 8.028, 0.0], [-5.57, 1.704, 43.379]], "species": ["B", "B", "B", "B", "B", "B", "B", "B", "B", "B", "B", "B", "B", "B", "B", "B", "B", "B", "B", "B", "B", "B", "B", "B", "Ru", "Ru", "Ru", "Ru", "Ru", "Ru", "Ru", "Ru", "Ru", "Ru", "Ru", "Ru", "As", "As", "As", "As", "As", "Al", "Al", "Al", "Al", "Al", "As", "As", "As", "As", "As", "Al", "Al", "Al", "Al", "Al", "As", "As", "As", "As", "As", "Al", "Al", "Al", "Al", "Al", "As", "As", "As", "As", "As", "Al", "Al", "Al", "Al", "Al", "As", "As", "As", "As", "As", "Al", "Al", "Al", "Al", "Al", "As", "As", "As", "As", "As", "Al", "Al", "Al", "Al", "Al", "As", "As", "As", "As", "As", "Al", "Al", "Al", "Al", "Al", "As", "As", "As", "As", "As", "Al", "Al", "Al", "Al", "Al", "As", "As", "As", "As", "As", "Ru", "Ru", "Ru", "Ru", "Ru", "Ru", "Ru", "Ru", "Ru", "Ru", "Ru", "Ru", "B", "B", "B", "B", "B", "B", "B", "B", "B", "B", "B", "B", "B", "B", "B", "B", "B", "B", "B", "B", "B", "B", "B", "B", "Ru", "Ru", "Ru", "Ru", "Ru", "Ru", "Ru", "Ru", "Ru", "Ru", "Ru", "Ru", "B", "B", "B", "B", "B", "B", "B", "B", "B", "B", "B", "B", "Ru", "Ru", "Ru", "Ru", "Ru", "Ru", "Ru", "Ru", "Ru", "Ru", "Ru", "Ru", "B", "B", "B", "B", "B", "B", "B", "B", "B", "B", "B", "B", "B", "B", "B", "B", "B", "B", "B", "B", "B", "B", "B", "B", "Ru", "Ru", "Ru", "Ru", "Ru", "Ru", "Ru", "Ru", "Ru", "Ru", "Ru", "Ru", "B", "B", "B", "B", "B", "B", "B", "B", "B", "B", "B", "B", "Ru", "Ru", "Ru", "Ru", "Ru", "Ru", "Ru", "Ru", "Ru", "Ru", "Ru", "Ru"], "cartesian_positions_angstrom": [[-3.639, 5.694, -15.621], [-0.302, 2.378, -15.612], [-0.97, 5.015, -15.625], [-2.952, 3.038, -15.624], [1.729, 4.358, -15.571], [-6.973, 9.045, -15.542], [-9.658, 9.708, -15.538], [-6.31, 6.357, -15.54], [-9.002, 7.035, -15.547], [-1.635, 7.689, -15.575], [-7.65, 11.737, -15.522], [-4.311, 8.367, -15.525], [0.58, 5.511, -14.85], [-2.105, 6.129, -14.819], [-4.096, 4.168, -14.837], [1.244, 2.819, -14.778], [-4.776, 6.831, -14.786], [-0.755, 0.84, -14.779], [-1.437, 3.498, -14.829], [-8.113, 10.211, -14.758], [-7.445, 7.509, -14.764], [-6.778, 4.802, -14.738], [-5.443, 9.492, -14.727], [-10.125, 8.161, -14.733], [-3.651, 5.695, -13.484], [-0.295, 2.381, -13.47], [-0.9, 5.053, -13.487], [-3.035, 3.017, -13.485], [-1.588, 7.654, -13.452], [1.671, 4.407, -13.464], [-9.645, 9.713, -13.401], [-6.324, 6.352, -13.408], [-7.043, 9.064, -13.414], [-8.942, 7.024, -13.408], [-7.685, 11.798, -13.305], [-4.264, 8.366, -13.308], [-7.978, 10.099, -11.371], [-0.03, 6.068, -11.378], [-8.093, 5.966, -11.336], [-4.026, 6.545, -11.285], [0.031, 1.462, -11.278], [-2.003, 6.153, -9.937], [-2.026, 1.89, -9.993], [-10.019, 9.972, -9.954], [-6.035, 10.039, -9.853], [-6.036, 6.107, -9.967], [-2.003, 4.009, -8.642], [-5.98, 4.11, -8.498], [1.964, 3.952, -8.512], [-9.997, 8.027, -8.466], [-6.06, 8.038, -8.463], [-3.963, 4.028, -7.121], [-0.046, 4.002, -7.121], [-3.996, 8.043, -7.104], [3.993, 4.013, -7.11], [-8.029, 8.028, -7.026], [-0.015, 2.005, -5.684], [-8.029, 6.009, -5.654], [-8.027, 10.053, -5.66], [-0.0, 6.022, -5.7], [-3.997, 6.028, -5.686], [-6.021, 10.034, -4.257], [-2.007, 6.021, -4.257], [-6.021, 6.021, -4.257], [-10.034, 10.034, -4.257], [-2.007, 2.007, -4.257], [-10.034, 8.028, -2.838], [-2.007, 8.028, -2.838], [-6.021, 8.028, -2.838], [2.007, 4.014, -2.838], [-2.007, 4.014, -2.838], [-4.014, 8.028, -1.419], [0.0, 4.014, -1.419], [-4.014, 4.014, -1.419], [-8.028, 8.028, -1.419], [4.014, 4.014, -1.419], [-8.028, 6.021, 0.0], [0.0, 6.021, 0.0], [-4.014, 6.021, 0.0], [-8.028, 10.034, 0.0], [0.0, 2.007, 0.0], [-2.007, 6.021, 1.419], [2.007, 2.007, 1.419], [-2.007, 2.007, 1.419], [-6.021, 6.021, 1.419], [-6.021, 10.034, 1.419], [-2.007, 8.028, 2.838], [2.007, 4.014, 2.838], [-2.007, 4.014, 2.838], [-6.021, 8.028, 2.838], [-10.034, 8.028, 2.838], [0.0, 4.014, 4.257], [-8.028, 8.028, 4.257], [4.014, 4.014, 4.257], [-4.014, 4.014, 4.257], [-4.014, 8.028, 4.257], [0.002, 6.006, 5.691], [-8.017, 10.052, 5.687], [0.004, 2.008, 5.703], [-3.987, 6.019, 5.669], [-8.033, 6.018, 5.652], [-6.017, 6.016, 7.031], [-5.998, 10.054, 7.101], [-2.0, 5.996, 7.128], [-2.013, 1.968, 7.131], [2.025, 2.062, 7.124], [-6.012, 7.993, 8.458], [-6.02, 4.052, 8.48], [-2.051, 3.966, 8.545], [-9.927, 8.068, 8.496], [2.021, 4.022, 8.648], [-7.935, 8.016, 9.971], [-4.021, 8.03, 9.857], [-0.08, 3.974, 10.022], [-4.076, 4.039, 9.972], [-11.888, 8.009, 9.94], [-0.54, 6.046, 11.292], [-7.492, 10.013, 11.318], [-8.082, 5.973, 11.324], [0.16, 1.942, 11.398], [-3.953, 6.102, 11.395], [-5.668, 9.912, 13.314], [-2.259, 6.481, 13.334], [-7.023, 5.238, 13.421], [-4.98, 7.134, 13.428], [-7.696, 7.875, 13.415], [-4.325, 4.538, 13.424], [-10.409, 8.602, 13.455], [-1.617, 3.834, 13.488], [1.008, 3.133, 13.5], [-0.961, 1.247, 13.501], [-8.346, 10.529, 13.497], [0.373, 5.855, 13.493], [-5.882, 4.06, 14.752], [-9.244, 7.414, 14.744], [-4.549, 8.741, 14.74], [-6.54, 6.741, 14.771], [-3.835, 6.072, 14.78], [1.501, 4.729, 14.848], [-7.205, 9.413, 14.796], [-3.196, 3.385, 14.802], [-1.16, 5.41, 14.808], [-9.874, 10.094, 14.848], [-11.923, 8.073, 14.831], [-0.508, 2.726, 14.863], [-5.669, 9.878, 15.533], [-2.307, 6.538, 15.544], [-7.687, 7.876, 15.547], [-10.364, 8.539, 15.587], [-7.006, 5.185, 15.562], [-4.336, 4.524, 15.563], [-1.656, 3.876, 15.594], [-5.0, 7.213, 15.555], [1.034, 3.211, 15.635], [-0.999, 1.178, 15.642], [-8.345, 10.552, 15.63], [0.379, 5.86, 15.636], [-6.547, 6.74, 16.984], [-3.869, 6.074, 16.987], [-4.543, 8.748, 16.983], [-5.875, 4.066, 16.997], [-3.198, 3.405, 17.02], [-0.522, 2.732, 17.039], [-9.891, 10.08, 17.042], [-1.195, 5.409, 17.02], [1.487, 4.739, 17.073], [-11.894, 8.078, 17.043], [-9.223, 7.402, 16.984], [-7.211, 9.41, 17.009], [-7.68, 7.877, 18.436], [-5.001, 7.208, 18.426], [-5.671, 9.882, 18.438], [-7.01, 5.202, 18.428], [-4.337, 4.543, 18.444], [-1.655, 3.873, 18.466], [1.022, 3.196, 18.487], [-2.331, 6.546, 18.442], [0.348, 5.88, 18.473], [-0.982, 1.191, 18.488], [-10.347, 8.54, 18.464], [-8.342, 10.546, 18.464], [-6.54, 6.741, 19.86], [-3.865, 6.075, 19.868], [-4.535, 8.746, 19.862], [-5.874, 4.066, 19.867], [-3.197, 3.401, 19.885], [-0.522, 2.73, 19.9], [-9.885, 10.083, 19.896], [-1.191, 5.408, 19.887], [1.486, 4.736, 19.906], [-11.892, 8.076, 19.896], [-9.217, 7.406, 19.87], [-7.209, 9.414, 19.878], [-7.67, 7.87, 21.301], [-4.993, 7.202, 21.299], [-5.663, 9.876, 21.302], [-7.0, 5.196, 21.294], [-4.324, 4.528, 21.31], [-1.649, 3.861, 21.324], [1.026, 3.191, 21.33], [-2.317, 6.536, 21.311], [0.359, 5.868, 21.326], [-0.981, 1.183, 21.332], [-10.347, 8.539, 21.316], [-8.339, 10.546, 21.322], [-6.534, 6.735, 22.063], [-3.856, 6.066, 22.073], [-4.526, 8.742, 22.064], [-5.863, 4.061, 22.072], [-3.188, 3.393, 22.088], [-0.514, 2.723, 22.098], [-9.882, 10.08, 22.091], [-1.181, 5.399, 22.087], [1.493, 4.73, 22.102], [-11.888, 8.074, 22.093], [-9.211, 7.404, 22.071], [-7.206, 9.41, 22.076], [-7.666, 7.867, 23.498], [-4.984, 7.196, 23.497], [-5.659, 9.874, 23.497], [-6.992, 5.191, 23.491], [-4.313, 4.521, 23.514], [-1.639, 3.855, 23.529], [1.033, 3.184, 23.532], [-2.307, 6.527, 23.512], [0.366, 5.86, 23.531], [-0.973, 1.179, 23.534], [-10.341, 8.538, 23.514], [-8.336, 10.543, 23.523], [-6.527, 6.731, 24.908], [-3.845, 6.058, 24.933], [-4.522, 8.735, 24.907], [-5.852, 4.049, 24.926], [-3.174, 3.379, 24.955], [-0.511, 2.716, 24.969], [-9.877, 10.072, 24.955], [-1.173, 5.386, 24.957], [1.497, 4.721, 24.967], [-11.883, 8.063, 24.955], [-9.213, 7.399, 24.926], [-7.207, 9.407, 24.928], [-7.665, 7.865, 26.349], [-4.983, 7.196, 26.357], [-5.664, 9.869, 26.346], [-6.99, 5.192, 26.324], [-4.309, 4.52, 26.383], [-1.641, 3.852, 26.41], [1.034, 3.178, 26.409], [-2.306, 6.525, 26.382], [0.364, 5.86, 26.404], [-0.974, 1.174, 26.407], [-10.346, 8.535, 26.378], [-8.34, 10.537, 26.408]]}}], "notes_on_the_results": {"notes": ["in cells 1 and 3 the two interfaces together are rich in the semiconductor's anions, as the search could choose among a face's endings and add atoms; a real contact with fewer to draw on could have another barrier", "the search could add or remove atoms at the chemical potentials given, as if from a reservoir, and the interface energy includes what that gained; had the two crystals been their only source, with pure elements left over, the same cells would give 2.02 J/m², or less if those elements reacted in turn"]}, "run_times": ["structure search with the learned potential PET-MAD, 3 runs (253 to 370 atoms): 1,504 to 1,575 s each on 16 vCPUs (AMD EPYC, Intel Xeon).", "r²SCAN relaxation in our DFT code (370 atoms): 512 s on 60 vCPUs (AMD EPYC).", "r²SCAN single point in our DFT code (370 atoms): 2,087 s on 60 vCPUs (AMD EPYC).", "r²SCAN relaxation in our DFT code, 2 runs (253 to 273 atoms): 574 to 1,213 s each on 16 vCPUs (AMD EPYC, Intel Xeon).", "r²SCAN single point in our DFT code, 2 runs (253 to 273 atoms): 149 to 183 s each on 60 vCPUs (AMD EPYC)."]}